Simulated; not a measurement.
{"formula": "Zr4AuC2P", "space_group": "P-6m2", "property": "electric field gradients and quadrupole couplings", "method": {"name": "r²SCAN", "program": "dft", "known_error": "These runs use's own PAW data, which differ from the ground state's."}, "notes": ["The gradients are for atoms at rest. Vzz is the tensor's principal value of largest size. A coupling is the size of eQVzz/h, for the isotope's tabulated quadrupole moment Q (Stone, IAEA, INDC(NDS)-0833, 2021). A site's number counts its element's sites in the structure's order.", "Spin–orbit coupling is left out, which can move the gradients at and beside Au. In our tests it moved some heavy elements' by next to nothing, and Bi's in Bi₂Se₃ by over half.", "At Zr1, Zr2, C and P, a coarser mesh of k-points may change the gradient by up to a quarter, or by 0.04 × 10²¹ V/m² where it is small."], "structure": {"cell": {"a": 3.417, "c": 12.987}, "sites": [["Zr", "2g", 0, 0, 0.3632], ["Zr", "2h", "1/3", "2/3", 0.1657], ["Au", "1a", 0, 0, 0], ["C", "2i", "2/3", "1/3", 0.2632], ["P", "1d", "1/3", "2/3", 0.5]], "relaxed_in": "r²SCAN", "starting_structure": "a calculated one from the Open Quantum Materials Database"}, "values": {"sites": {"Zr1": {"Vzz_1e21_V_per_m2": -1.98, "asymmetry": 0.0, "isotope": "91Zr", "quadrupole_coupling_size_MHz": 8.43, "highest_NQR_line_MHz": 2.53}, "Zr2": {"Vzz_1e21_V_per_m2": 1.54, "asymmetry": 0.0, "isotope": "91Zr", "quadrupole_coupling_size_MHz": 6.56, "highest_NQR_line_MHz": 1.97}, "Au": {"Vzz_1e21_V_per_m2": -21.4, "asymmetry": 0.0, "Vzz_axis": "along c", "isotope": "197Au", "quadrupole_coupling_size_MHz": 283, "highest_NQR_line_MHz": 141}, "C": {"Vzz_1e21_V_per_m2": 0.08, "asymmetry": 0.0}, "P": {"Vzz_1e21_V_per_m2": -0.83, "asymmetry": 0.0}}}, "ground_state": {"method": "r²SCAN", "program": "dft", "energy_above_hull_meV_per_atom": 52, "magnetic_order": "none"}, "notes_on_the_results": {"notes": ["By Löwdin's projections in the DFT code, Au's d orbitals hold 9.59 electrons, and dxy + dx²−y² − (dxz + dyz)/2 − dz² is +0.06, with z along the axis of Vzz. These counts move charge from anions to cations, so they compare only between sites with like neighbours, and to about 0.03 electron. A positive imbalance makes Vzz more positive, but uneven p orbitals, which aren't counted, often outweigh it.", "The gradient at Au is less sure than the known error says. Those of linear gold(I) were 11 to 38% too small, and those of square-planar gold(III) up to 1.9 mm/s off, most of all where the measured one is near zero."]}, "run_times": {"this_property": ["r²SCAN single point with electric field gradients (8 atoms, 4,032 k-points): 1.7 min on 4 vCPUs (Intel Xeon).", "r²SCAN single point with electric field gradients on a coarser k-mesh as a check (8 atoms, 1,805 k-points): 33 s on 4 vCPUs (Intel Xeon).", "r²SCAN single point (8 atoms, 900 k-points): 38 s on 4 vCPUs (Intel Xeon).", "Together these used 11 vCPU-minutes."]}}